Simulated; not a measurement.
{"formula": "La2GdAuO6", "space_group": "P-1", "property": "effective masses", "method": {"name": "r²SCAN without spin–orbit coupling or phonons, as the bare bands' conductivity masses, averaged over each edge's carriers at 300 K", "program": "The DFT code and BoltzTraP2 26.3.1", "known_error": "We have no test on magnets, whose masses depend strongly on the functional."}, "notes": ["A carrier's mass is the harmonic mean over directions.", "The distance to the next band is the least at one k-point, among the states within 0.1 eV of the edge.", "Spin–orbit coupling on its heavy atoms can change the masses markedly.", "The moments are held in their order, which a real crystal may have lost at 300 K. Another order, even of nearly the same energy, can halve or double a heavy mass.", "The remaining notes are on the crystal's structure and ground state.", "The gap in r²SCAN is typically 20 to 30% too narrow, by our tests.", "r²SCAN can choose the wrong magnetic order, or give one to a crystal that really has none."], "structure": {"cell": {"a": 3.769, "b": 5.694, "c": 7.332, "alpha": 89.88, "beta": 78.12, "gamma": 89.35}, "sites": [["La", "2i", 0.3967, 0.5285, 0.2657], ["Gd", "1a", 0, 0, 0], ["Au", "1b", 0, 0, 0.5], ["O", "2i", 0.1138, 0.1885, 0.7111], ["O", "2i", 0.1561, 0.7006, 0.6091], ["O", "2i", 0.4825, 0.249, 0.0238]], "relaxed_in": "r²SCAN", "starting_structure": "a calculated one from the Open Quantum Materials Database"}, "values": {"electron_mass_mₑ": 2.1, "electron_masses_by_direction_mₑ": {"at 11° from the normal to the ac plane": 1.3, "at 9° from a": 2.0, "at 7° from the normal to the ab plane": 6.9}, "electron_density_of_states_mass_mₑ": 2.3, "effective_density_of_conduction_states_at_300_K_per_cm3": 8.8e+19, "distance_to_the_next_conduction_band_of_its_spin_eV": 0.22, "hole_mass_mₑ": 1.9, "hole_masses_by_direction_mₑ": {"at 7° from [1−10]": 1.6, "at 11° from c": 1.8, "at 22° from [110]": 2.7}, "hole_density_of_states_mass_mₑ": 1.8, "effective_density_of_valence_states_at_300_K_per_cm3": 6.1e+19, "distance_to_the_next_valence_band_of_its_spin_eV": 0.17}, "ground_state": {"method": "r²SCAN", "program": "dft", "energy_above_hull_meV_per_atom": 20, "magnetic_order": "antiferromagnetic"}, "notes_on_the_results": {"notes": ["The magnetic cell is twice as large as the crystal's primitive cell. That folds the bands, so the next band can be the same one, brought from another wavevector."]}, "run_times": {"this_property": ["r²SCAN single point with band energies, 5 runs (20 atoms, 128 k-points, spin-polarised): from 23 s (bands at 92 k-points) to 3.1 min (bands at 320 k-points) on 16 vCPUs, summing to 7.8 min.", "BoltzTraP2, band interpolation and Boltzmann transport (20 atoms, 14 bands, 632 irreducible k-points): 9 s on 4 vCPUs (AMD EPYC).", "Together these used 2.1 vCPU-hours."]}}